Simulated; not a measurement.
{"formula": "Ho5V2O12", "space_group": "P-1", "property": "effective masses", "method": {"name": "r²SCAN+U without spin–orbit coupling or phonons, as the bare bands' conductivity masses, averaged over each edge's carriers at 300 K", "program": "Our DFT code and BoltzTraP2 26.3.1"}, "notes": ["A carrier's mass is the harmonic mean over directions.", "The distance to the next band is the least at one k-point, among the states within 0.1 eV of the edge.", "Real 4f levels, which are left out, can lie within the gap, and then take the place of a band edge.", "The moments are held in their order, which a real crystal may have lost at 300 K. Another order, even of nearly the same energy, can halve or double a heavy mass.", "Values are capped at 50 mₑ. A heavier mass is only rough, and the interpolation's noise can make it far too light.", "These masses can depend strongly on the U, and with the same U two codes differed by a quarter in one of our tests. Real carriers in such a crystal may hop as small polarons, which are left out.", "The remaining notes are on the crystal's structure and ground state.", "Ho is calculated as trivalent, with its 4f electrons held in the core, so their moment and levels are left out. Its PAW file is pslibrary's, regenerated with an added f projector that was set by agreement with VASP.", "r²SCAN+U can choose the wrong magnetic order, or give one to a crystal that really has none.", "A U can give moments to a compound with one d electron that really has none, as it does the metal SrVO₃, and VO₂, whose ions really pair."], "caution": "Some of these results are doubtful; see the notes after them.", "values": {"electron_mass_mₑ": "over 50", "electron_masses_by_direction_mₑ": {"at 14° from [10−1]": "over 50", "at 27° from the normal to the bc plane": "over 50", "at 15° from b": "over 50"}, "electron_density_of_states_mass_mₑ": 25, "effective_density_of_conduction_states_at_300_K_per_cm3": 3.2e+21, "distance_to_the_next_conduction_band_of_its_spin_eV": 0.3, "hole_mass_mₑ": 8.8, "hole_masses_by_direction_mₑ": {"along a": 3.1, "along c": "over 50", "normal to the ac plane": "over 50"}, "hole_density_of_states_mass_mₑ": 11, "effective_density_of_valence_states_at_300_K_per_cm3": 9.7e+20, "distance_to_the_next_valence_band_of_its_spin_eV": 0.96}, "structure": {"cell": {"a": 5.722, "b": 6.66, "c": 7.214, "alpha": 105.66, "beta": 90.23, "gamma": 115.29}, "sites": [["Ho", "1a", 0, 0, 0], ["Ho", "2i", 0.3075, 0.6116, 0.1414], ["Ho", "2i", 0.3077, 0.6197, 0.6697], ["V", "2i", 0.2333, 0.0003, 0.4801], ["O", "2i", 0.0034, 0.0016, 0.6859], ["O", "2i", 0.0955, 0.6914, 0.9225], ["O", "2i", 0.101, 0.6833, 0.4235], ["O", "2i", 0.4045, 0.3066, 0.0757], ["O", "2i", 0.4171, 0.3179, 0.5806], ["O", "2i", 0.4882, 1, 0.3173]], "relaxed_in": "r²SCAN+U (U = 1 eV on V)", "starting_structure": "a calculated one from the Alexandria database"}, "ground_state": {"method": "r²SCAN+U", "program": "our DFT code", "energy_above_hull_meV_per_atom": 7, "magnetic_order_without_4f_moments": "antiferromagnetic"}, "notes_on_the_results": {"notes": ["Electrons: 300 mₑ at 14° from [10−1], 1100 at 27° from the normal to the bc plane and 2100 at 15° from b, with a harmonic mean of 630. Their density-of-states mass, with all bands and valleys, is 25.2 mₑ. At the edge's own wavevector, the next band of its spin lies 0.38 eV higher. Among the states within 0.1 eV of the edge, that vertical distance falls to about 0.30 eV.", "Holes: 3.15 mₑ along a, 79 along c and 110 normal to the ac plane, with a harmonic mean of 8.83. Their density-of-states mass, with all bands and valleys, is 11.4 mₑ. At the edge's own wavevector, the next band of its spin lies 1.25 eV lower. Among the states within 0.1 eV of the edge, that vertical distance falls to about 0.96 eV.", "The gap of these bands, 1.07 eV, is well under HSE06's, 1.80, but HSE06 can overstate the gaps of such compounds, so either may be the nearer.", "The magnetic cell is twice as large as the crystal's primitive cell. That folds the bands, so the next band can be the same one, brought from another wavevector.", "The remaining notes are on the crystal's structure and ground state.", "The crystal's relaxation began in space group C2/m with 19 atoms in the primitive cell, and didn't keep that symmetry.", "The pattern of the opposed spins is in doubt, since the order that was lowest in rougher runs seems to lack a change of structure by which the ground state gained."], "on_the_method": {"known_error": "We have no test on magnets or on bands as narrow as its electrons' and holes', whose masses depend strongly on the functional and the U, and whose real carriers often hop as small polarons."}}, "run_times": {"this_property": ["Our DFT code, r²SCAN+U single point with band energies, 4 runs (38 atoms, 200 k-points, spin-polarised): from 3.3 min to 10 min (both of those: bands at 320 k-points) on 16 vCPUs, summing to 31 min.", "BoltzTraP2, band interpolation and Boltzmann transport (38 atoms, 8 bands, 327 irreducible k-points): 4 s on 4 vCPUs (AMD EPYC).", "Together these used 8.3 vCPU-hours."]}}